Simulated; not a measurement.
{"formula": "K2BiF8", "space_group": "C2/m", "property": "effective masses", "method": {"name": "r²SCAN without spin–orbit coupling or phonons, as the bare bands' conductivity masses, averaged over each edge's carriers at 300 K", "program": "The DFT code and BoltzTraP2 26.3.1"}, "notes": ["A carrier's mass is the harmonic mean over directions.", "The distance to the next band is the least at one k-point, among the states within 0.1 eV of the edge.", "A density-of-states mass is that of one band with both spins which would hold as many carriers.", "The moments are held in their order, which a real crystal may have lost at 300 K. Another order, even of nearly the same energy, can halve or double a heavy mass.", "Values are capped at 50 mₑ. A heavier mass is only rough, and the interpolation's noise can make it far too light.", "Coordinates of k are in the reciprocal axes of the conventional cell.", "The remaining notes are on the crystal's structure and ground state.", "Where the moments lie on non-metals, the gap in r²SCAN can be far narrower than a hybrid functional's.", "r²SCAN can choose the wrong magnetic order, or give one to a crystal that really has none."], "caution": "Some of these results are doubtful; see the notes after them.", "values": {"electron_mass_mₑ": "over 50", "electron_masses_by_direction_mₑ": {"at 18° from c": 32, "at 18° from the normal to the bc plane": "over 50", "along b": "over 50"}, "electron_density_of_states_mass_mₑ": 20, "effective_density_of_conduction_states_at_300_K_per_cm3": 2.2e+21, "conduction_bottom_at": "near k = (0.33, 0, −0.13)", "distance_to_the_next_conduction_band_of_its_spin_eV": 0.01, "distance_to_the_conduction_bottom_of_the_other_spin_eV": 0.07, "hole_mass_mₑ": "over 50", "hole_masses_by_direction_mₑ": {"along c": "over 50", "along b": "over 50", "normal to the bc plane": "over 50"}, "hole_density_of_states_mass_mₑ": 21, "effective_density_of_valence_states_at_300_K_per_cm3": 2.4e+21, "valence_top_at": "Γ", "distance_to_the_next_valence_band_of_its_spin_eV": 0.22, "distance_to_the_valence_top_of_the_other_spin_eV": 0.47}, "structure": {"cell": {"a": 10.71, "b": 7.914, "c": 4.905, "beta": 104.67}, "sites": [["K", "4i", 0.3332, 0, 0.5723], ["Bi", "2a", 0, 0, 0], ["F", "4i", 0.1145, 0, 0.7369], ["F", "4i", 0.4351, 0, 0.1142], ["F", "8j", 0.1172, 0.1742, 0.2318]], "relaxed_in": "r²SCAN", "starting_structure": "a calculated one from the Alexandria database"}, "ground_state": {"method": "r²SCAN", "program": "dft", "energy_above_hull_meV_per_atom": 76, "magnetic_order": "ferromagnetic", "kind_of_order_is_decided_in_this_method": false}, "notes_on_the_results": {"notes": ["Electrons, whose edge lies at a point near k = (0.33, 0, −0.13): 32.3 mₑ at 18° from c, 78 at 18° from the normal to the bc plane and 210 along b, with a harmonic mean of 62. Their density-of-states mass, that of one band with both spins which would hold as many carriers as all their valleys do, is 19.7 mₑ. At the edge's own wavevector, the next band of its spin lies 0.21 eV higher. Among the states within 0.1 eV of the edge, that vertical distance falls to about 0.01 eV. The other spin's edge lies about 0.07 eV higher.", "The valence band comes within 0.02 eV of its top at a point near k = (0.33, 0, −0.13) too.", "Holes, whose edge lies at Γ: 62 mₑ along c, 1100 along b and 3800 normal to the bc plane, with a harmonic mean of 170. Their band comes within 0.02 eV of that edge at a point near k = (0.33, 0, −0.13), where the gap counts as direct. Their density-of-states mass, that of one band with both spins which would hold as many carriers as all their valleys do, is 21.1 mₑ. At the edge's own wavevector, the next band of its spin lies 0.32 eV lower. Among the states within 0.1 eV of the edge, that vertical distance falls to about 0.22 eV. The other spin's edge lies about 0.47 eV lower.", "HSE06 puts the conduction bottom at Γ, so the electrons' masses may differ from these.", "The gap of these bands, 2.28 eV, is well under HSE06's, 3.84, so their edges may be other states than the real ones, or have other shapes.", "The remaining notes are on the crystal's structure and ground state.", "The magnetic order is undecided, since the lowest states are too close to rank with confidence."], "on_the_method": {"known_error": "We have no test on magnets or on bands as narrow as its electrons' and holes', whose masses depend strongly on the functional, and whose real carriers often hop as small polarons."}}, "run_times": {"this_property": ["r²SCAN single point with band energies, 6 runs (11 atoms, 256 k-points, spin-polarised): from 14 s (bands at 1 k-point) to 42 s (bands at 320 k-points) on 16 vCPUs, summing to 2.7 min.", "BoltzTraP2, band interpolation and Boltzmann transport (11 atoms, 6 bands, 182 irreducible k-points): 7 s on 4 vCPUs (AMD EPYC).", "Together these used 43 vCPU-minutes."]}}